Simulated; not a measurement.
{"formula": "NaAg2BiO4", "space_group": "P4/nmm", "property": "relaxed structure and formation energy", "method": {"name": "r²SCAN", "program": "dft", "known_error": "On oxides and halides in our tests, it missed measured formation enthalpies by 0.07 eV per atom and volumes by 1% on average. Its competing phases and elements may have used any of our builds. Put on one zero, their energies agreed within 0.13 meV per atom in nine of ten, but about one magnetic run in fifty ended in another state."}, "notes": ["The values with spin–orbit coupling rest on a further run, with no atom moved. All the others leave it out. In our tests on four compounds of Pb, formation energies lay 0.12 eV per atom below measured enthalpies on average without the coupling, and 0.03 below with it.", "The hull is built from a list of measured and predicted phases of these elements, in the same method. Most of those were relaxed by a learned potential and then loosely by DFT, which in a few left the potential's cell as it was.", "In our tests the cohesive energies of 22 transition metals missed by 0.4 eV per atom on average, and a compound carries its elements' errors in proportion.", "Without spin–orbit coupling, which lowers free atoms of Tl, Pb, Bi and Po, the cohesive energy is too high.", "The states at the Fermi level are averaged over about 0.1 eV.", "The formation energy is relative to bcc Na, fcc Ag, rhombohedral Bi and O₂ molecules.", "Our list of phases has no other structure of this formula, so none was compared.", "r²SCAN puts Cu's and Ag's filled d levels too high, so such a compound's gap is typically 0.8 to 1.5 eV too narrow, and can close."], "values": {"formation_energy_eV_per_atom": -0.817, "energy_above_hull_meV_per_atom": 46, "cohesive_energy_eV_per_atom": 3.37, "band_gap_eV": 0.0, "states_at_fermi_level_per_eV_per_atom": 0.24, "unenhanced_sommerfeld_coefficient_mJ_per_K2_per_mol_of_atoms": 0.56, "density_g_per_cm3": 6.9, "volume_Å3_per_atom": 15.38, "magnetic_order": "none", "formation_energy_with_spin_orbit_eV_per_atom": -0.771, "band_gap_with_spin_orbit_eV": 0.0, "states_at_fermi_level_with_spin_orbit_per_eV_per_atom": 0.24, "dimensions_of_bonding": 3, "is_polar": false, "nearest_neighbours_Å": {"Ag–O": 2.12, "Bi–O": 2.2, "Na–O": 2.34}, "neighbours": {"Na": "4 O at 2.34 Å [NaO₄ tetrahedron, angles 105 to 118°]", "Ag": "4 O at 2.12 Å [AgO₄ square, angles 80 to 100°]", "Bi": "4 O at 2.20 Å [BiO₄, all to one side, with angles of 77 and 123°]", "O": "2 Ag at 2.12 Å, 1 Bi at 2.20 Å and 1 Na at 2.34 Å"}, "shortest_distances_of_other_pairs_Å": {"Ag–Bi": 3.34, "Na–Ag": 3.42, "Ag–Ag": 3.94, "Na–Bi": 3.94, "Na–Na": 3.97, "Bi–Bi": 3.97}, "lowest_mixture_of_other_formulas": [{"formula": "Ag2BiO3", "space_group": "Pnn2", "share_of_atoms": 0.429, "formation_energy_eV_per_atom": -0.641, "structure_is_from": "the Materials Project"}, {"formula": "Na2AgBiO4", "space_group": "P2/c", "share_of_atoms": 0.429, "formation_energy_eV_per_atom": -1.202, "structure_is_from": "our own calculations"}, {"formula": "NaAg3O4", "space_group": "Pm-3n", "share_of_atoms": 0.143, "formation_energy_eV_per_atom": -0.514, "structure_is_by_analogy": true}], "energy_above_that_mixture_meV_per_atom": 46}, "structure": {"origin_choice": 2, "cell": {"a": 7.879, "c": 3.965}, "sites": [["Na", "2a", 0.75, 0.25, 0], ["Ag", "4e", 0, 0, 0.5], ["Bi", "2c", 0.25, 0.25, 0.0359], ["O", "8i", 0.25, 0.0047, 0.3015]], "relaxed_in": "r²SCAN", "before_relaxation": {"source": "a calculated one, made by putting other elements into a structure from the Materials Project or the Crystallography Open Database and relaxing it with the learned potential PET-OMat", "space_group": "P4/nmm", "origin_choice": 2, "cell": {"a": 7.831, "c": 4.36}, "sites": [["Na", "2a", 0.75, 0.25, 0], ["Ag", "4e", 0, 0, 0.5], ["Bi", "2c", 0.25, 0.25, 0.0581], ["O", "8i", 0.25, 0.0006, 0.2978]]}}, "notes_on_the_results": {"notes": ["DFT reaches this structure both by itself and after a learned potential has taken the relaxation's first steps. No distortion of lower symmetry was looked for, except any that an order of spins or orbitals brings, so the crystal may be unstable against one.", "Through its 4 O, Na shares corners with 8 Ag and 4 Bi. Through its 4 O, Ag shares edges with 2 Bi, and corners with 4 Na and 4 Ag (Ag–O–Ag 136°). Through its 4 O, Bi shares edges with 4 Ag, and corners with 4 Na.", "No lower state came from starting with parallel or opposed spins.", "It has no gap, as the valence and conduction bands overlap, by at least 0.57 eV.", "With spin–orbit coupling it has no gap, as the valence and conduction bands overlap by at least 0.50 eV. Without it there is none, as they overlap by at least 0.57 eV. The two overlaps come from different k-points, so a change in them needn't all be the coupling's."]}, "run_times": {"relaxation_and_ground_state": ["The learned potential PET-MAD, first guess at the structure, which DFT may not use (16 atoms): 17 s on 4 vCPUs (AMD EPYC).", "r²SCAN single point, 11 runs: from 8 s (16 atoms, 72 k-points, light settings) to 44 s (16 atoms, 350 k-points) on 4 vCPUs, summing to 4.0 min.", "r²SCAN relaxation, 3 runs (16 atoms): from 11 s (72 k-points, 2 steps) to 53 s (160 k-points, 7 steps) on 4 vCPUs (Intel Xeon), summing to 82 s.", "r²SCAN single point with band energies, 4 runs (16 atoms, 180 k-points): from 23 s (bands at 9 k-points) to 54 s (bands at 304 k-points) on 4 vCPUs, summing to 2.6 min.", "r²SCAN single point with density of states (16 atoms, 108 k-points, 864-point k-mesh for the density of states): 46 s on 4 vCPUs (Intel Xeon 6975P-C).", "r²SCAN+SOC single point with density of states (16 atoms, 108 k-points, 864-point k-mesh for the density of states): 74 s on 4 vCPUs (AMD EPYC 9R45).", "r²SCAN+SOC single point with band energies (16 atoms, 108 k-points, bands at 12 k-points): 96 s on 4 vCPUs (Intel Xeon Platinum 8124M).", "Together these used 48 vCPU-minutes."]}}